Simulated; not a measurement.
{"formula": "AlI4", "space_group": "P-1", "property": "relaxed structure and formation energy", "method": {"name": "r²SCAN+rVV10", "program": "our DFT code", "known_error": "On crystals of molecules or chains in our tests, it missed measured formation enthalpies by 0.07 eV per atom and volumes by 3% on average. Its competing phases and elements may have used any of our builds. Put on one zero, their energies agreed within 0.13 meV per atom in nine of ten, but about one magnetic run in fifty ended in another state."}, "notes": ["DFT took every step of the relaxation. No distortion of lower symmetry was looked for, except any that an order of spins or orbitals brings, so the crystal may be unstable against one.", "The values with spin–orbit coupling rest on a further run, with no atom moved. All the others leave it out. In our tests on six compounds, our DFT code and VASP differed by 0.01 eV per atom on average in the coupling's effect on the formation energy.", "The hull is built from a list of measured and predicted phases of these elements, in the same method. Most of those were relaxed by a learned potential and then loosely by DFT, which in a few left the potential's cell as it was.", "The cohesive energy is relative to free atoms, and not to free molecules.", "A label such as I1 counts that element's sites, in the structure's order.", "The formation energy is relative to fcc Al and solid I₂.", "In a crystal of molecules, the gap in r²SCAN+rVV10 was typically 35 to 45% narrower than by G₀W₀ in our tests.", "With spin–orbit coupling a gap in r²SCAN+rVV10 is usually too narrow, so it needn't be nearer the real one than the gap without."], "caution": "Some of these results are doubtful; see the notes after them.", "values": {"formation_energy_eV_per_atom": -0.564, "energy_above_hull_meV_per_atom": 24, "cohesive_energy_eV_per_atom": 2.48, "band_gap_eV": 2.08, "gap_is_direct": false, "least_direct_gap_eV": 2.16, "density_g_per_cm3": 4.13, "volume_Å3_per_atom": 43.02, "magnetic_order": "none", "formation_energy_with_spin_orbit_eV_per_atom": -0.55, "band_gap_with_spin_orbit_eV": 1.9, "least_direct_gap_with_spin_orbit_eV": 1.98, "dimensions_of_bonding": 0, "is_polar": false, "nearest_neighbours_Å": {"Al–I": 2.47, "I–I": 2.74}, "neighbours": {"Al": "4 I at 2.47 to 2.66 Å [AlI₄ tetrahedron, angles 98 to 118°]", "I1": "1 Al at 2.47 Å", "I2": "1 Al at 2.50 Å", "I3": "1 I at 2.74 Å", "I4": "2 Al at 2.64 and 2.66 Å (82° apart)"}, "shortest_distances_of_other_pairs_Å": {"Al–Al": 3.48}, "lowest_mixture_of_other_formulas": [{"formula": "AlI3", "space_group": "P2_1/c", "share_of_atoms": 0.8, "formation_energy_eV_per_atom": -0.735, "structure_is_from": "the Materials Project"}, {"formula": "I2", "share_of_atoms": 0.2}], "energy_above_that_mixture_meV_per_atom": 24}, "structure": {"cell": {"a": 7.47, "b": 8.16, "c": 7.683, "alpha": 86.31, "beta": 92.7, "gamma": 67.42}, "sites": [["Al", "2i", 0.2594, 0.1232, 0.539], ["I", "2i", 0.1322, 0.092, 0.825], ["I", "2i", 0.0312, 0.3327, 0.2998], ["I", "2i", 0.3746, 0.4429, 1.0852], ["I", "2i", 0.5766, 0.1884, 0.5944]], "relaxed_in": "r²SCAN+rVV10", "before_relaxation": {"source": "a calculated one from the Open Quantum Materials Database", "space_group": "P-1", "cell": {"a": 7.463, "b": 8.619, "c": 9.211, "alpha": 87.64, "beta": 88.01, "gamma": 64.59}, "sites": [["Al", "2i", 0.2186, 0.0647, 0.4393], ["I", "2i", 0.0056, 0.1082, 0.6769], ["I", "2i", 0.1277, 0.2942, 0.2383], ["I", "2i", 0.3212, 0.5771, 0.9292], ["I", "2i", 0.4567, 0.2149, 0.5835]]}}, "notes_on_the_results": {"notes": ["The crystal's relaxation moved far from the starting structure.", "Through its 4 I, Al shares an edge with 1 Al.", "The strongest bonds, judged by their lengths, form separate Al₂I₆ and I₂ groups, and the shortest contact between those is I–I at 3.48 Å.", "Started from a learned potential's guess instead, DFT relaxes the crystal into another form, which isn't clearly lower.", "Another structure of this formula, one from OQMD in space group P-1 too, lies 2 meV per atom above the crystal, which counts as a tie, and its volume is about 2% larger.", "No moments survive from a start with parallel spins.", "The band gap is indirect, from the zone-boundary point k = (0.5, 0.5, 0) to the zone-boundary point k = (0.5, 0, 0). The least direct gap lies at the zone-boundary point k = (0.5, 0.5, 0). Here k is in the reciprocal axes of the conventional cell."]}, "run_times": {"relaxation_and_ground_state": ["The learned potential PET-MAD, first guess at the structure, which DFT may not use (10 atoms): 21 s on 4 vCPUs (AMD EPYC).", "Our DFT code, r²SCAN+rVV10 single point, 3 runs (10 atoms): from 12 s (18 k-points) to 25 s (3×3×3 k-mesh, spin-polarised) on 4 vCPUs (Intel Xeon), summing to 54 s.", "Our DFT code, r²SCAN+rVV10 relaxation, 5 runs (10 atoms): from 13 s (18 k-points, 5 steps) to 57 s (3×3×3 k-mesh, 13 steps) on 4 vCPUs, summing to 2.4 min.", "Our DFT code, r²SCAN+rVV10 relaxation, 2 runs (10 atoms): 7 s (3×3×3 k-mesh, 2 steps) and 19 s (18 k-points, 16 steps) on 16 vCPUs.", "Our DFT code, r²SCAN+rVV10 single point with band energies, 2 runs (10 atoms, 3×3×3 k-mesh): 18 s (bands at 15 k-points) and 28 s (bands at 105 k-points) on 4 vCPUs (Intel Xeon 6975P-C).", "Our DFT code, r²SCAN+rVV10 single point with band energies (10 atoms, 3×3×3 k-mesh, bands at 38 k-points): 8 s on 16 vCPUs (Intel Xeon 6975P-C).", "Our DFT code, r²SCAN+rVV10+SOC single point with band energies (10 atoms, 18 k-points, bands at 13 k-points): 46 s on 4 vCPUs (Intel Xeon 6975P-C).", "Our DFT code, r²SCAN+rVV10+SOC single point with band energies (10 atoms, 18 k-points, with a search for the band edges over many further k-points): 14 s on 16 vCPUs (AMD EPYC).", "Together these used 34 vCPU-minutes."]}}